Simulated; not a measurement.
{"title": "HF replacing CF₃ on (*O)₃Si(CF₃), on α-cristobalite SiO₂(101) with 4.9 single silanols per nm²", "sort": "exchange of an end group", "process": "chemical etching, by neutral molecules or atoms in a vacuum, with no ions, light or solvent", "equation": "(*O)₃Si(CF₃) + HF(g) → (*O)₃SiF + CHF₃(g)", "notation": "A star marks an atom that is bound to the rest of the solid, a dot a dangling bond, and (g) one molecule or atom in the gas.", "surface": "α-cristobalite SiO₂(101) with 4.9 single silanols per nm². On the reacting Si atom, CF₃ took the place of OH.", "molecules": ["HF, hydrogen fluoride"], "series": [{"series": "A molecule breaks one of a surface atom's bonds (the proton's relay: none; the surface: α-cristobalite SiO₂(101) with 4.9 single silanols per nm²; the site: 1; the bond: to CF₃; the atom's end groups: (CF₃); the atom's bonds to the solid: 3)", "what_changes": "the etchant", "here": "HF"}, {"series": "A molecule breaks one of a surface atom's bonds (the etchant: HF; the surface: α-cristobalite SiO₂(101) with 4.9 single silanols per nm²; the site: 1; the bond: to CF₃; the atom's end groups: (CF₃); the atom's bonds to the solid: 3)", "what_changes": "the proton's relay", "here": "none"}, {"series": "A molecule breaks one of a surface atom's bonds (the etchant: HF; the proton's relay: none; the surface: α-cristobalite SiO₂(101) with 4.9 single silanols per nm²; the site: 1; the atom's bonds to the solid: 3; the kind of bond: an end group's)", "what_changes": "the atom's end groups", "here": "(CF₃), bond to CF₃"}, {"series": "A molecule breaks one of a surface atom's bonds (the etchant: HF; the proton's relay: none; the atom's end groups: (CF₃); the atom's bonds to the solid: 3; the kind of bond: an end group's)", "what_changes": "the surface and its site", "here": "α-cristobalite SiO₂(101) with 4.9 single silanols per nm²; site 1; (*O)₃Si(CF₃); bond to CF₃"}], "method": {"slab": "The slab was cut from the bulk crystal, with two sheets of tetrahedra. Its lowest layers are held at the bulk's places, and their cut bonds are capped with H. Its top was annealed with the learned potential PET-MAD-S 1.6, and r²SCAN+rVV10 then chose among several forms. For this record DFT relaxed all but the 40 held atoms of the slab's 114 (Si₃₂CH₁₅O₆₃F₃), in a periodic cell of 12.86 by 12.86 Å at 99° (1.63 nm²) that is 25 Å high. The cell's sides and the held atoms' places were set beforehand, with our DFT code, another plane-wave PAW code.", "dft": "Plane-wave PAW DFT in VASP 6.6.1, with a cutoff of 500 eV, the Γ point alone, Gaussian smearing of 0.01 eV and a dipole correction. Each gas is one molecule in a box, at the same cutoff. The PAW datasets are VASP's C_GW_new, F_GW_new, H_GW, O_GW_new and Si, whose projectors are applied in real space on slabs. Structures were converged on r²SCAN+rVV10's own forces, to 0.03 eV/Å unless a doubt says otherwise, by our optimiser, in which a learned potential only chooses the next point. Each energy is then a single point from a fresh start, with its total moment held at a whole number. Where a closed shell on a slab had orbitals that polarise easily, or a narrow gap, a start with opposed moments was tried too, and a triplet if that won, if the gap was narrow or, in r²SCAN+rVV10, if one atom had filled and empty levels close together. A molecule with a small gap was tried at other total moments. Other methods began from r²SCAN+rVV10's moments, and on a slab kept an open shell's total. The lowest state is given, and that search can miss a lower one. The values in HSE06-D3(BJ), rev-vdW-DF2 and RPBE are such single points on r²SCAN+rVV10's structures, and not those methods' own minima or saddles. RPBE has no dispersion term, so can put a state that dispersion binds, as it does a large adsorbed molecule, far too high. Short launches in RPBE start each run, seed its spins, and print the charges of r²SCAN+rVV10's orbitals, which they then hold still. Their energies and forces, of which VASP can warn, aren't used. HSE06's exact exchange is on VASP's coarser grid (PRECFOCK = Fast), which by an estimate puts about 1% of such cases off by 0.02 to 0.05 eV, or over 10% of a small value.", "search": "Paths were searched with the potential PET-MAD (PET-MAD-S 1.6, learned from r²SCAN without spin), with D3(BJ) added. From 1 choice of reacting atoms it relaxed 179 poses with the bonds half made, tried to climb from 30 of them to saddles, and drove the bonds from 16 other starts, and found 27 paths, repeats included. 3 of the lowest paths were then tried in DFT. The record gives one that runs downhill from the gas if there is one, and otherwise the lowest, preferring those without side reactions. Each saddle has a negative curvature in DFT, and was followed down on both sides. A lower path, or another reaction altogether, may exist. Any barrier between the gas and the path's start wasn't searched for in DFT. Beside those counts, a second search from 40 new starts, with another learned potential, offered DFT one further path. The path that is given came from it. The lowest product was also sought by a second search, from new starts.", "clusters": "A value “on a cluster” is the slab's in HSE06-D3(BJ), plus the named method's less HSE06-D3(BJ)'s on CH4F4O3Si, which is cut from each structure around the reacting atoms, with H on its 3 cut bonds. A gas is its own cluster. Those runs are PySCF's, all-electron and scalar-relativistic (X2C), with density fitting and no counterpoise correction. The functionals are in x2c-TZVPPall with added diffuse functions, and the VV10 and rVV10 terms are evaluated on densities that were converged without them. CCSD(T) is on restricted Hartree–Fock orbitals in x2c-TZVPPall, with a frozen core, and without the empty natural orbitals that MP2 and HSE06 hardly fill. MP2 adds those orbitals and the step to x2c-QZVPPall with diffuse functions, without extrapolating. Whatever the cluster leaves out, such as most of a molecule's binding by dispersion, stays the hybrid's. As a test of the cut, the change from r²SCAN+rVV10 to HSE06-D3(BJ) in the barrier differs by 0.01 eV between cluster and slab, or 0% of that value. In six steps of deposition, ωB97M-V's values on a cluster lay a mean 0.07 eV (6%) from its values on the whole slab in our DFT code, mostly binding more, and 0.19 eV (25%) for one adsorption.", "zero_point_terms": "They are harmonic, from the vibrations of 10 atoms at and around the reacting bonds, with all the others held. DFT's are from central differences of 0.03 Å, which soften the turning of an X–H, so that a free H₂'s or HF's reads up to about 200i cm⁻¹. "}, "known_errors": ["Where 17 saddles from the same search were set against experiments, mostly for small molecules on silicon and metals, r²SCAN+rVV10's energy from the gas was off by 0.38 eV on average (70% of their mean size), and too low in 16. Against seven measured activation energies of eliminations from silanes, halodisilanes and germanes in the gas, r²SCAN+rVV10 with zero-point terms was off by 0.18 eV on average (8%), and missed our mark on the changes between like reactions (0.28 eV off, or about 100% of their mean size). On those molecules ωB97M-V (7%) and CCSD(T) (5%) met our marks. The highest step of one atom's removal didn't predict the measured activation energies of eight whole etches of Si and SiO₂, and missed our mark. Three of those, all by halogens or their atoms, had a stage for which no path to a stable product was found, and the other five were off by 0.8 eV on average (about 80%). These checks, and any counts of repeated searches, are from calculations in our DFT code, another code. The quickest 26 of 28 steps that were searched afresh in both codes had the same sort of outcome, though in one a search found only a part of the path. Their r²SCAN+rVV10 barriers and other energies differed by a mean 0.018 eV (under 2%), and by at most 0.05 eV but for two reaction energies (0.13 and 0.28 eV), whose searches probably found different products. The other 2 weren't compared.", "In a random 44 steps with a whole barrier, a harder search from another seed moved that by a mean 0.04 eV (3%), and lowered no highest saddle by over 0.05 eV, but in two it found only a barrier 0.3 or 0.5 eV (5 or 48%) higher. Of eight with a partial or stray path, it lowered one by 1.05 eV (75% of those barriers' mean). Of 11 with no barrier, it gave a saddle in one. ", "Energies are electronic ones, extrapolated to no smearing, with no zero-point, thermal or entropy terms and no spin–orbit coupling. They hold for this slab and coverage, and the slab's size wasn't varied for this case."], "reacting_bonds": {"mechanism_searched": "The reacting Si atom gains F, and the C atom from which it parts gains H.", "site_and_mechanism": "directly", "bonds_to_form": ["Si81–F115", "C111–H116"], "bonds_to_break": ["F115–H116", "Si81–C111"]}, "outcome": "One saddle was found on the path.", "values": [{"quantity": "barrier", "definition": "The energy of the saddle less that of the adsorbed complex. The path itself starts 0.09 eV above the latter, and no barrier between those two was calculated.", "eV": {"r²SCAN+rVV10": 2.38, "CCSD(T) on a cluster": 2.71, "HSE06-D3(BJ)": 2.58, "rev-vdW-DF2": 2.33, "RPBE": 2.45, "ωB97M-V on a cluster": 2.56}, "agreement": "The slab's 3 methods with dispersion span 0.25 eV, or 11% of r²SCAN+rVV10's value.", "zero_point_term_to_add_eV": {"r²SCAN+rVV10": -0.09}}, {"quantity": "saddle's energy from the gas", "definition": "The energy of the saddle less that of the reactants apart. It's negative where the saddle lies below the gas's level.", "eV": {"r²SCAN+rVV10": 1.71, "CCSD(T) on a cluster": 2.05, "HSE06-D3(BJ)": 1.92, "rev-vdW-DF2": 1.72, "RPBE": 2.04, "ωB97M-V on a cluster": 1.89}, "agreement": "The slab's 3 methods with dispersion agree on the sign, and span 0.21 eV, or 12% of r²SCAN+rVV10's value. RPBE, without dispersion, has the same sign as r²SCAN+rVV10.", "zero_point_term_to_add_eV": {"r²SCAN+rVV10": 0.0}}, {"quantity": "reverse barrier", "definition": "The energy of the saddle less that of the path's end.", "eV": {"r²SCAN+rVV10": 3.83, "CCSD(T) on a cluster": 4.2, "HSE06-D3(BJ)": 3.94, "rev-vdW-DF2": 3.65, "RPBE": 3.94, "ωB97M-V on a cluster": 3.96}, "agreement": "The slab's 3 methods with dispersion span 0.29 eV, or 8% of r²SCAN+rVV10's value.", "zero_point_term_to_add_eV": {"r²SCAN+rVV10": -0.15}}, {"quantity": "adsorption energy", "definition": "The energy of the adsorbed complex less that of the reactants apart. It's negative where the gas binds, before it reacts. Only places near the reacting sites were searched.", "eV": {"r²SCAN+rVV10": -0.67, "CCSD(T) on a cluster": -0.66, "HSE06-D3(BJ)": -0.66, "rev-vdW-DF2": -0.6, "RPBE": -0.4, "ωB97M-V on a cluster": -0.67}, "agreement": "The slab's 3 methods with dispersion agree on the sign, and span 0.07 eV, or 10% of r²SCAN+rVV10's value. RPBE, without dispersion, has the same sign as r²SCAN+rVV10.", "zero_point_term_to_add_eV": {"r²SCAN+rVV10": 0.09}}, {"quantity": "reaction energy", "definition": "The energy of the products apart less that of the reactants apart. It's negative where the step releases energy. The surface after was relaxed from this path's end, and may not be in its lowest form.", "eV": {"r²SCAN+rVV10": -1.82, "CCSD(T) on a cluster": -1.9, "HSE06-D3(BJ)": -1.8, "rev-vdW-DF2": -1.69, "RPBE": -1.96, "ωB97M-V on a cluster": -1.82}, "agreement": "The slab's 3 methods with dispersion agree on the sign, and span 0.13 eV, or 7% of r²SCAN+rVV10's value. RPBE, without dispersion, has the same sign as r²SCAN+rVV10.", "zero_point_term_to_add_eV": {"r²SCAN+rVV10": 0.13}}, {"quantity": "reaction energy before anything leaves", "definition": "The energy of the path's end less that of the reactants apart.", "eV": {"r²SCAN+rVV10": -2.12, "CCSD(T) on a cluster": -2.14, "HSE06-D3(BJ)": -2.03, "rev-vdW-DF2": -1.93, "RPBE": -1.89, "ωB97M-V on a cluster": -2.07}, "agreement": "The slab's 3 methods with dispersion agree on the sign, and span 0.19 eV, or 9% of r²SCAN+rVV10's value. RPBE, without dispersion, has the same sign as r²SCAN+rVV10.", "zero_point_term_to_add_eV": {"r²SCAN+rVV10": 0.15}}, {"quantity": "desorption energy of what leaves", "definition": "The energy of the products apart less that of the path's end. It includes the surface's relaxation afterwards, and no barrier to it was searched for.", "eV": {"r²SCAN+rVV10": 0.31, "CCSD(T) on a cluster": 0.24, "HSE06-D3(BJ)": 0.22, "rev-vdW-DF2": 0.24, "RPBE": -0.06, "ωB97M-V on a cluster": 0.25}, "agreement": "The slab's 3 methods with dispersion agree on the sign, and span 0.09 eV, or 29% of r²SCAN+rVV10's value. RPBE, without dispersion, has the opposite sign to r²SCAN+rVV10.", "zero_point_term_to_add_eV": {"r²SCAN+rVV10": -0.02}}], "rate_constants": {"about": "log₁₀ of rates in s⁻¹ over one saddle at one site, by harmonic transition-state theory. Each takes its method's energies, and r²SCAN+rVV10's quantum vibrations of the atoms that the zero-point terms cover, with those under 50 cm⁻¹ raised to that. The spread is that of the methods with dispersion. It isn't the whole error, since tunnelling, other paths, anharmonic motion and the other atoms' entropy are left out. None is given where a barrier is too low for the theory, or from a molecule that the method binds by under 3kT. They haven't been checked against measurements, and aren't rates of growth or etching.", "tables": [{"of": "From the gas over the saddle. It's for a free site and an ideal gas at 1 Torr, and holds while adsorbed molecules mostly desorb again. None is given where they would mostly fill the site.", "rates": [{"celsius": 25, "log10_per_second": {"r²SCAN+rVV10": null, "CCSD(T) on a cluster": null, "HSE06-D3(BJ)": null, "rev-vdW-DF2": -26.1, "RPBE": -31.5, "ωB97M-V on a cluster": null}}, {"celsius": 250, "log10_per_second": {"r²SCAN+rVV10": -13.5, "CCSD(T) on a cluster": -16.9, "HSE06-D3(BJ)": -15.5, "rev-vdW-DF2": -13.7, "RPBE": -16.8, "ωB97M-V on a cluster": -15.3}, "spread_in_decades": 3.4}, {"celsius": 600, "log10_per_second": {"r²SCAN+rVV10": -6.9, "CCSD(T) on a cluster": -8.9, "HSE06-D3(BJ)": -8.1, "rev-vdW-DF2": -7.0, "RPBE": -8.8, "ωB97M-V on a cluster": -7.9}, "spread_in_decades": 2.0}]}, {"of": "From the adsorbed complex over the saddle. The molecule can desorb instead, so this doesn't rank gases by how readily they react.", "rates": [{"celsius": 25, "log10_per_second": {"r²SCAN+rVV10": -26.1, "CCSD(T) on a cluster": -31.7, "HSE06-D3(BJ)": -29.4, "rev-vdW-DF2": -25.2, "RPBE": -27.2, "ωB97M-V on a cluster": -29.1}, "spread_in_decades": 6.5}, {"celsius": 250, "log10_per_second": {"r²SCAN+rVV10": -9.3, "CCSD(T) on a cluster": -12.4, "HSE06-D3(BJ)": -11.1, "rev-vdW-DF2": -8.7, "RPBE": -9.9, "ωB97M-V on a cluster": -11.0}, "spread_in_decades": 3.7}, {"celsius": 600, "log10_per_second": {"r²SCAN+rVV10": -0.3, "CCSD(T) on a cluster": -2.2, "HSE06-D3(BJ)": -1.4, "rev-vdW-DF2": 0.1, "RPBE": -0.6, "ωB97M-V on a cluster": -1.3}, "spread_in_decades": 2.3}]}, {"of": "Backwards from the path's end over the saddle. The molecule can desorb instead, so this doesn't rank gases by how readily they react.", "rates": [{"celsius": 25, "log10_per_second": {"r²SCAN+rVV10": -50.7, "CCSD(T) on a cluster": -57.0, "HSE06-D3(BJ)": -52.6, "rev-vdW-DF2": -47.7, "RPBE": null, "ωB97M-V on a cluster": -52.9}, "spread_in_decades": 9.3}, {"celsius": 250, "log10_per_second": {"r²SCAN+rVV10": -23.8, "CCSD(T) on a cluster": -27.4, "HSE06-D3(BJ)": -24.9, "rev-vdW-DF2": -22.1, "RPBE": null, "ωB97M-V on a cluster": -25.1}, "spread_in_decades": 5.3}, {"celsius": 600, "log10_per_second": {"r²SCAN+rVV10": -9.5, "CCSD(T) on a cluster": null, "HSE06-D3(BJ)": null, "rev-vdW-DF2": null, "RPBE": null, "ωB97M-V on a cluster": -10.3}}]}]}, "notes": ["A separate search over sites and conformers found no product of this equation alone that lies more than 0.05 eV below this path's."], "states": {"about": "All of these are r²SCAN+rVV10's, unless a key names another method. An atom's number is its place in the cell, and a bonded neighbour is any atom within about 1.3 times the sum of the covalent radii, which at a saddle can be a mere contact. Energies count from the surface before the step, with any arriving gas far away. An imaginary wavenumber is from DFT's curvature along a direction that the optimiser's model gave, so its size is roughly a lower limit. Stiff vibrations are the harmonic ones above 1300 cm⁻¹, of the atoms around the reacting bonds alone. A slab's gap and edges are those of the whole thin slab at its k-points, surface states and underside included, so they aren't the material's own. Where a molecule has no bound empty level, its LUMO is a state of its box. The dipole is the whole cell's, and is positive where its positive end is on top. Bader's charges are from VASP's smooth valence density, in basins that critic2 found, and in tests lay up to 0.23 e from those of our DFT code (about 6% of Si's, and 10% of H's). ", "in_order": [{"state": "the surface before the step", "is": "a minimum", "lengths_Å": {"Si81–C111": 1.92}, "bonded_neighbours_Å": {"Si81": "O85 1.61, O57 1.61, O78 1.61, C111 1.92", "C111": "F112 1.35, F113 1.35, F114 1.37, Si81 1.92"}, "bader_charges_e": {"Si81": 3.15, "C111": 1.25}, "gap_eV": {"r²SCAN+rVV10": 6.75, "HSE06-D3(BJ)": 7.87}, "band_edges_from_the_vacuum_eV": {"r²SCAN+rVV10": {"highest_filled": -8.4, "lowest_empty": -1.65}, "HSE06-D3(BJ)": {"highest_filled": -9.34, "lowest_empty": -1.47}}, "dipole_e_Å": -0.25}, {"state": "the arriving gas", "is": "a molecule of HF", "lengths_Å": {"F115–H116": 0.92}, "stiff_vibrations_per_cm": [4055], "bonded_neighbours_Å": {"F115": "H116 0.92", "H116": "F115 0.92"}, "bader_charges_e": {"F115": -0.77, "H116": 0.77}, "homo_lumo_gap_eV": {"r²SCAN+rVV10": 9.72, "HSE06-D3(BJ)": 10.73}}, {"state": "the adsorbed complex", "is": "a minimum off the path, the lowest that was found with the gas whole, which may lie at another site", "energy_eV": -0.67, "lengths_Å": {"F115–H116": 0.98, "H116–O106": 1.48, "F115–H103": 1.8}, "stiff_vibrations_per_cm": [2908], "bonded_neighbours_Å": {"H103": "O99 0.97", "O106": "H109 0.96, Si83 1.66", "F115": "H116 0.98", "H116": "F115 0.98"}, "bader_charges_e": {"H103": 0.68, "O106": -1.46, "F115": -0.82, "H116": 0.78, "sum over the atoms from the gas": -0.04}, "gap_eV": {"r²SCAN+rVV10": 6.65, "HSE06-D3(BJ)": 7.73}, "dipole_e_Å": -0.17}, {"state": "the path's start", "is": "a minimum", "energy_eV": -0.58, "lengths_Å": {"Si81–F115": 5.14, "C111–H116": 4.23, "F115–H116": 0.96, "Si81–C111": 1.91}}, {"state": "the saddle", "is": "a saddle", "energy_eV": 1.71, "lengths_Å": {"Si81–F115": 1.9, "C111–H116": 1.62, "F115–H116": 1.02, "Si81–C111": 2.3}, "angles_deg": {"H116–F115–Si81": 78, "C111–Si81–F115": 74, "F115–H116–C111": 150, "Si81–C111–H116": 57}, "imaginary_wavenumber_per_cm": 706, "stiff_vibrations_per_cm": [2576], "bonded_neighbours_Å": {"Si81": "O85 1.60, O78 1.61, O57 1.64, F115 1.90, C111 2.30", "C111": "F113 1.34, F114 1.38, F112 1.38, Si81 2.30", "F115": "H116 1.02, Si81 1.90", "H116": "F115 1.02"}, "bader_charges_e": {"Si81": 3.18, "C111": 1.32, "F115": -0.81, "H116": 0.69}, "gap_eV": {"r²SCAN+rVV10": 6.2, "HSE06-D3(BJ)": 7.17}, "dipole_e_Å": -0.05}, {"state": "the path's end", "is": "a minimum", "energy_eV": -2.12, "lengths_Å": {"Si81–F115": 1.58, "C111–H116": 1.09, "F115–H116": 2.5, "Si81–C111": 3.83}, "stiff_vibrations_per_cm": [1356, 1367, 3140], "bonded_neighbours_Å": {"Si81": "F115 1.58, O85 1.61, O78 1.61, O57 1.61", "C111": "H116 1.09, F112 1.33, F113 1.34, F114 1.36", "F115": "Si81 1.58", "H116": "C111 1.09"}, "bader_charges_e": {"Si81": 3.26, "C111": 1.88, "F115": -0.84, "H116": 0.12}, "gap_eV": {"r²SCAN+rVV10": 6.72, "HSE06-D3(BJ)": 7.79}, "dipole_e_Å": 0.06}, {"state": "the surface after the step", "is": "a minimum", "lengths_Å": {"Si81–F115": 1.58}, "bonded_neighbours_Å": {"Si81": "F115 1.58, O85 1.61, O57 1.61, O78 1.61", "F115": "Si81 1.58"}, "bader_charges_e": {"Si81": 3.26, "F115": -0.84}, "gap_eV": {"r²SCAN+rVV10": 6.69, "HSE06-D3(BJ)": 7.76}, "band_edges_from_the_vacuum_eV": {"r²SCAN+rVV10": {"highest_filled": -8.22, "lowest_empty": -1.53}, "HSE06-D3(BJ)": {"highest_filled": -9.16, "lowest_empty": -1.4}}, "dipole_e_Å": -0.08}, {"state": "the leaving gas", "is": "a molecule of CHF₃", "lengths_Å": {"C111–H116": 1.09}, "stiff_vibrations_per_cm": [1366, 1367, 3103], "bonded_neighbours_Å": {"C111": "H116 1.09, F114 1.34, F113 1.34, F112 1.34", "H116": "C111 1.09"}, "bader_charges_e": {"C111": 1.89, "H116": 0.11}, "homo_lumo_gap_eV": {"r²SCAN+rVV10": 9.82, "HSE06-D3(BJ)": 10.62}}]}, "structures": {"about": "Positions in Å of the reacting groups and the atoms that hold them, with the vacuum along +z. The minima and saddles are r²SCAN+rVV10's. The slab is periodic in its plane, so two bonded atoms may be printed a cell apart.", "the path's start": "O57 5.31 11.07 11.75; O78 3.73 13.06 12.41; Si81 5.11 12.31 12.77; O85 6.36 13.32 12.82; C111 4.93 11.71 14.58; F112 6.07 11.22 15.09; F113 4.54 12.73 15.38; F114 3.99 10.73 14.73; F115 6.65 8.35 15.67; H116 7.47 8.38 15.16", "the saddle": "O57 5.29 11.19 11.71; O78 3.73 13.05 12.41; Si81 5.12 12.36 12.84; O85 6.46 13.25 12.84; C111 4.61 13.38 14.84; F112 5.36 13.27 15.99; F113 4.71 14.66 14.46; F114 3.31 13.21 15.26; F115 5.36 11.03 14.17; H116 5.12 11.84 14.73", "the path's end": "O57 5.28 11.15 11.67; O78 3.72 13.12 12.41; Si81 5.09 12.34 12.75; O85 6.34 13.34 12.83; C111 3.91 13.75 16.11; F112 3.69 14.54 17.16; F113 4.25 14.52 15.06; F114 2.75 13.12 15.80; F115 4.93 11.71 14.19; H116 4.69 13.01 16.31"}, "run_times": ["relaxations with the learned potential PET-MAD and D3(BJ) (114 atoms): 111 s on 8 vCPUs (Intel Xeon).", "search for the step's paths with the learned potential PET-MAD and D3(BJ) (116 atoms): 4,665 s on 16 vCPUs (AMD EPYC).", "starts for a second search with the learned potential PET-MAD and D3(BJ) (116 atoms): 531 s on 8 vCPUs (AMD EPYC).", "searches for saddles and their ends with a learned potential, and not DFT (116 atoms): 172 s on one shared H100.", "single points on a second search's paths with the learned potential PET-MAD and D3(BJ) (116 atoms): 117 s on 4 vCPUs (AMD EPYC).", "search for the lowest product with the learned potential PET-MAD and D3(BJ) (116 atoms): 247 s on 16 vCPUs (Intel Xeon).", "first guesses at the step's saddles with the learned potential PET-MAD and D3(BJ) (116 atoms): 313 s on 16 vCPUs (Intel Xeon).", "relaxations with a learned potential, and not DFT (111 atoms): 20 s on one shared H100.", "checks of the proposed structures with the learned potential PET-MAD and D3(BJ) (116 atoms): 68 s on 8 vCPUs (AMD EPYC).", "single points of a molecule or a capped cluster in HSE06-D3(BJ), ωB97M-V, r²SCAN+rVV10, in a triple-zeta basis, in PySCF, 7 runs (2 to 13 atoms): 10 to 179 s each on 8 vCPUs (AMD EPYC).", "CCSD(T) of a molecule or a capped cluster in a triple-zeta basis, with MP2 in a quadruple-zeta one, in PySCF, 4 runs (11 to 13 atoms): 210 to 510 s each on 16 vCPUs (AMD EPYC).", "CCSD(T) of a molecule or a capped cluster in a triple-zeta basis, with MP2 in a quadruple-zeta one, in PySCF, 3 runs (2 to 8 atoms): 10 to 42 s each on 8 vCPUs (AMD EPYC)."]}